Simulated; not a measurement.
{"material": "amorphous Si₅₄N₂₁H₁₄C₁₁ at 2.229 g/cm³", "family": "covalent amorphous films", "design": {"base": "Si", "second": "N", "second_percent": 21, "third": "C", "third_percent": 11, "fourth": "H", "fourth_percent": 14, "packing": 88}, "nominal_atomic_percent": {"C": 11.0, "H": 14.0, "N": 21.0, "Si": 54.0}, "method": "One cell of this glass, which learned potentials quenched from the melt and DFT then relaxed. One cell's values scatter about the glass's. Springs hindered gas molecules from forming while it was hot, and where there is Si they also hinder any O from bonding to C or H. The density is an input. So fast a quench leaves far more dangling bonds than a real film has, and the composition may really crystallise or unmix. VASP then calculated the cells in r²SCAN+rVV10 at one k-point, without spin. A cell counts as relaxed if no force is over 0.15 eV/Å. A learned potential proposes how the ions follow a strain or a field, and directions in which it slides are pinned. That can leave one cell's modulus a fifth too high. The moduli are Voigt's averages, an upper bound. Neighbours are counted within 0.4 Å of the sum of their covalent radii but not across four-membered rings, and their means are over the atoms other than hydrogen. The mean bond length averages each kind of bond's median, and leaves out bonds to hydrogen. The formation energy is from the elements' crystals and molecules, whose runs had their own cutoff and k-meshes, with no correction. The electrons' responses are plain r²SCAN's. The spectrum is of independent electrons on a finer mesh, with the empty bands raised by HSE06's shift. The index is at 633 nm, from ε∞ in a finite field, with that spectrum's dispersion. A defect's absorption can pull a cell's index below √ε∞.", "check_against_measurements": {"summary": "Against measurements on deposited films, at their measured densities, this method's mean error, and its root-mean-square error in a change, were: Young's modulus 15% high and 31% (9 cases, and 4 with no value); index 31% high and 76% (10 cases, and 7 with no value); dielectric constant κ 4% low and 23% (13 cases, and 1 with no value). Over amorphous materials of all sorts, they were 1% high and 2% for 50 bond lengths, and 1% high and 13% for 53 coordination numbers. The index did no better than predicting no change. No formation energy or thermal conductivity was compared.", "properties": {"Young's modulus": {"bar": "missed, with an error in a change of 31%, against a bar of 22% and 143% for predicting no change", "least_change_taken_as_resolved": "37%"}, "dielectric constant κ": {"bar": "missed, with an error in a change of 23%, against a bar of 15% and 40% for predicting no change", "least_change_taken_as_resolved": "27%"}, "mean bond length": {"bar": "missed, with an error in a change of 2.7% among films, against a bar of 2% and 22% for predicting no change", "least_change_taken_as_resolved": "4%"}, "mean coordination number": {"bar": "missed, with an error in a change of 13% (15% among films), against a bar of 10% and 69% for predicting no change", "least_change_taken_as_resolved": "17%"}}, "failed": {"refractive index": "an error in a change of 76%, against a bar of 3.5% and 18% for predicting no change"}}, "atoms_in_the_cell": {"C": 12, "H": 15, "N": 23, "Si": 59}, "density_g_per_cm3": 2.229, "youngs_modulus_gpa": 122.461, "mean_coordination": 3.691, "mean_bond_length_angstrom": 1.995, "formation_energy_ev_per_atom": -0.217, "pressure_gpa": -4.061, "bulk_modulus_gpa": 67.262, "shear_modulus_gpa": 51.172, "hse06_gap_between_levels_at_gamma_ev": 0.141, "failures": ["It gave no response to a field. Its gap in r²SCAN is under 0.25 eV, which is too narrow for a finite field."], "structure_from_the_learned_potential": {"cubic_cell_side_angstrom": 11.679, "positions_angstrom": {"C": [[6.219, 10.011, 6.159], [2.468, 0.502, 11.132], [0.072, 2.29, 10.709], [3.264, 10.669, 6.143], [10.716, 6.048, 9.288], [6.013, 6.754, 7.069], [1.563, 9.224, 8.477], [11.678, 10.936, 6.389], [10.158, 9.263, 8.569], [1.205, 1.382, 5.135], [7.83, 4.162, 6.634], [4.737, 1.611, 10.405]], "H": [[2.576, 0.741, 3.015], [3.406, 4.711, 1.679], [8.789, 6.61, 5.239], [7.087, 2.911, 10.905], [4.637, 4.293, 11.303], [1.888, 9.64, 11.271], [4.017, 8.276, 1.785], [6.308, 6.638, 11.109], [1.4, 8.979, 1.766], [3.606, 9.675, 10.823], [6.683, 1.52, 2.305], [4.399, 7.43, 10.425], [4.245, 3.994, 8.961], [8.602, 10.629, 4.725], [9.35, 1.686, 3.107]], "N": [[5.312, 0.703, 4.28], [10.045, 2.134, 6.0], [4.534, 9.165, 8.458], [8.909, 6.938, 7.396], [7.879, 5.316, 9.363], [6.092, 9.414, 10.989], [11.512, 8.309, 10.881], [4.157, 2.138, 1.776], [0.278, 1.713, 7.892], [10.959, 3.736, 3.892], [4.47, 9.686, 3.917], [7.297, 9.172, 8.426], [10.66, 4.828, 6.543], [9.776, 3.313, 8.679], [1.602, 3.097, 2.604], [8.559, 7.839, 10.485], [9.569, 4.117, 11.389], [1.618, 10.059, 4.129], [8.626, 10.552, 10.654], [9.595, 0.72, 8.977], [4.905, 11.522, 1.272], [11.6, 11.034, 10.28], [0.066, 7.438, 6.827]], "Si": [[1.311, 1.466, 3.27], [7.621, 9.24, 10.215], [1.546, 11.217, 5.47], [10.209, 7.812, 9.878], [4.911, 10.868, 5.125], [0.856, 9.556, 10.248], [5.814, 8.549, 7.446], [9.02, 5.403, 0.804], [3.264, 0.651, 9.479], [10.895, 7.772, 3.373], [4.629, 8.87, 10.184], [2.021, 2.999, 5.83], [4.006, 3.382, 10.31], [7.255, 10.805, 7.499], [5.176, 8.818, 2.571], [11.188, 6.16, 1.67], [5.29, 1.022, 2.518], [8.544, 7.426, 4.045], [9.653, 2.698, 4.381], [1.658, 7.41, 7.841], [1.913, 2.298, 8.112], [3.31, 3.477, 2.498], [7.944, 9.497, 5.441], [6.619, 1.56, 10.487], [9.565, 1.062, 1.453], [0.83, 7.056, 11.646], [5.012, 6.15, 5.573], [0.914, 5.767, 9.662], [2.857, 7.184, 5.702], [7.628, 3.788, 4.72], [7.893, 1.089, 8.565], [7.89, 11.643, 0.176], [11.442, 1.073, 6.363], [8.771, 8.659, 7.492], [5.749, 2.248, 5.104], [0.067, 3.917, 2.316], [7.709, 6.354, 10.767], [11.652, 9.549, 7.472], [3.024, 9.314, 4.806], [7.682, 5.327, 2.845], [10.794, 1.976, 9.112], [10.518, 6.294, 7.452], [9.585, 3.541, 6.976], [0.589, 6.83, 5.117], [0.149, 4.52, 5.269], [10.616, 2.906, 0.396], [7.525, 5.823, 7.617], [3.197, 10.252, 8.002], [6.842, 2.614, 7.143], [6.152, 6.887, 3.521], [0.562, 9.682, 2.799], [11.623, 0.103, 1.867], [10.003, 10.858, 9.636], [4.073, 3.851, 4.843], [6.087, 10.29, 0.893], [0.702, 0.566, 11.322], [3.933, 1.017, 0.358], [9.466, 4.642, 9.714], [1.576, 3.486, 10.083]]}}, "structure_relaxed_by_dft": {"cubic_cell_side_angstrom": 11.679, "positions_angstrom": {"C": [[6.187, 10.014, 6.192], [2.469, 0.515, 11.126], [0.081, 2.293, 10.701], [3.262, 10.659, 6.148], [10.715, 6.052, 9.264], [6.013, 6.761, 7.062], [1.562, 9.224, 8.472], [11.671, 10.931, 6.38], [10.162, 9.261, 8.576], [1.195, 1.383, 5.119], [7.818, 4.16, 6.618], [4.734, 1.631, 10.406]], "H": [[2.568, 0.717, 2.988], [3.413, 4.752, 1.69], [8.809, 6.517, 5.267], [7.071, 2.928, 11.012], [4.642, 4.279, 11.321], [1.919, 9.646, 11.271], [4.001, 8.292, 1.761], [6.299, 6.641, 11.087], [1.414, 9.003, 1.788], [3.599, 9.695, 10.853], [6.678, 1.545, 2.329], [4.392, 7.418, 10.454], [4.32, 4.016, 8.961], [8.562, 10.723, 4.74], [9.344, 1.68, 3.107]], "N": [[5.313, 0.698, 4.288], [10.026, 2.127, 5.97], [4.526, 9.156, 8.481], [8.909, 6.952, 7.377], [7.886, 5.326, 9.346], [6.088, 9.421, 10.995], [11.528, 8.301, 10.884], [4.15, 2.149, 1.79], [0.265, 1.707, 7.87], [10.952, 3.729, 3.873], [4.459, 9.687, 3.92], [7.288, 9.154, 8.445], [10.654, 4.82, 6.53], [9.776, 3.313, 8.665], [1.602, 3.103, 2.589], [8.572, 7.838, 10.492], [9.583, 4.125, 11.363], [1.614, 10.055, 4.145], [8.621, 10.557, 10.668], [9.59, 0.727, 9.006], [4.914, 11.543, 1.272], [11.599, 11.024, 10.277], [0.07, 7.429, 6.807]], "Si": [[1.321, 1.471, 3.255], [7.621, 9.233, 10.226], [1.559, 11.225, 5.479], [10.223, 7.813, 9.879], [4.898, 10.86, 5.141], [0.875, 9.552, 10.254], [5.804, 8.556, 7.462], [9.032, 5.384, 0.797], [3.278, 0.639, 9.455], [10.876, 7.746, 3.349], [4.612, 8.863, 10.208], [2.014, 2.998, 5.834], [4.019, 3.397, 10.297], [7.243, 10.805, 7.512], [5.15, 8.813, 2.579], [11.213, 6.155, 1.629], [5.282, 1.035, 2.522], [8.543, 7.277, 4.039], [9.645, 2.713, 4.368], [1.65, 7.396, 7.855], [1.916, 2.273, 8.094], [3.315, 3.504, 2.491], [7.958, 9.602, 5.511], [6.619, 1.59, 10.523], [9.6, 1.049, 1.418], [0.89, 7.049, 11.637], [5.016, 6.146, 5.58], [0.897, 5.753, 9.67], [2.861, 7.18, 5.732], [7.597, 3.779, 4.689], [7.892, 1.07, 8.602], [7.857, 11.631, 0.182], [11.426, 1.064, 6.341], [8.77, 8.675, 7.495], [5.74, 2.231, 5.103], [0.071, 3.93, 2.3], [7.706, 6.354, 10.757], [11.653, 9.559, 7.484], [3.016, 9.298, 4.819], [7.682, 5.284, 2.821], [10.796, 1.98, 9.102], [10.511, 6.296, 7.437], [9.579, 3.532, 6.967], [0.589, 6.831, 5.106], [0.145, 4.515, 5.257], [10.635, 2.931, 0.389], [7.527, 5.835, 7.608], [3.2, 10.246, 8.014], [6.863, 2.583, 7.117], [6.174, 6.913, 3.53], [0.558, 9.678, 2.817], [11.649, 0.107, 1.862], [10.0, 10.851, 9.641], [4.066, 3.857, 4.834], [6.06, 10.276, 0.905], [0.707, 0.575, 11.289], [3.923, 1.029, 0.356], [9.48, 4.654, 9.693], [1.587, 3.481, 10.058]]}}, "run_times": ["melt and quenches on learned NEPs in LAMMPS, and an anneal on PET-MAD-S 1.6, 6 runs (109 to 115 atoms): 5,605 to 8,294 s each on 4 vCPUs (AMD EPYC).", "r²SCAN+rVV10 relaxation in VASP, 6 runs (109 to 115 atoms): 547 to 1,495 s each on 16 vCPUs (AMD EPYC, Intel Xeon).", "r²SCAN response to a field in VASP, with no result, 2 runs: 112 to 125 s each on 16 vCPUs (AMD EPYC).", "r²SCAN+rVV10 elastic constants in VASP, 6 runs (109 to 115 atoms): 1,072 to 2,529 s each on 16 vCPUs (AMD EPYC).", "HSE06 levels in VASP, 4 runs (109 to 115 atoms): 127 to 873 s each on 16 vCPUs (AMD EPYC).", "r²SCAN optical spectrum in VASP, 4 runs (109 to 115 atoms): 680 to 1,106 s each on 16 vCPUs (AMD EPYC).", "r²SCAN response to a field in VASP, 2 runs (113 to 115 atoms): 2,713 to 2,726 s each on 16 vCPUs (AMD EPYC).", "r²SCAN+rVV10 force constants in VASP, 2 runs (113 to 115 atoms): 722 to 829 s each on 16 vCPUs (AMD EPYC).", "r²SCAN response to a field in VASP (again, by damped steps, as the Born charges had missed their sum rule) (115 atoms): 7,722 s on 16 vCPUs (AMD EPYC)."]}